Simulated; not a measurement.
{"formula": "Mg2Mn(PO4)2", "space_group": "P2_1/c", "property": "band gap", "method": {"name": "HSE06, without phonons or spin–orbit coupling", "program": "dft", "known_error": "We have no test on such salts of divalent manganese, and in our tests on ten ionic halides without moments, to which it gave 4 to 6 eV, HSE06 was 1.1 to 2.6 eV narrower than the measured band gap."}, "notes": ["Excitations within a partly filled d shell can absorb light far below this gap.", "Coordinates of k are in the reciprocal axes of the conventional cell.", "The remaining notes are on the crystal's structure and ground state.", "r²SCAN+U can choose the wrong magnetic order, or give one to a crystal that really has none."], "caution": "The crystal's structure or ground state is in some doubt; see the notes after the results.", "values": {"band_gap_eV": 5.17, "gap_type": "indirect", "valence_top_at": "zone-boundary point k = (0, 0, 0.5)", "conduction_bottom_at": "Γ", "least_direct_gap_eV": 5.2, "least_direct_gap_at": "Γ", "sizes_of_the_largest_moments_within_atomic_spheres_μB": {"Mn": 4.27}}, "structure": {"cell": {"a": 5.096, "b": 8.413, "c": 8.976, "beta": 121.08}, "sites": [["Mg", "4e", 0.0126, 0.1406, 0.6071], ["Mn", "2a", 0, 0, 0], ["P", "4e", 0.3298, 0.6986, 0.2974], ["O", "4e", 0.1705, 0.6372, 0.7379], ["O", "4e", 0.1783, 0.5791, 0.1449], ["O", "4e", 0.2714, 0.6524, 0.4435], ["O", "4e", 0.3277, 0.2067, 0.1371]], "relaxed_in": "r²SCAN+U (U = 1.7 eV on Mn)", "starting_structure": "a calculated one from the Materials Project"}, "ground_state": {"method": "r²SCAN+U", "program": "dft", "energy_above_hull_meV_per_atom": 4, "band_gap_eV": 4.1, "magnetic_order": "antiferromagnetic"}, "notes_on_the_results": {"notes": ["The remaining notes are on the crystal's structure and ground state.", "In rougher runs, whose k-points may differ, another magnetic order has nearly the lowest one's energy, and a gap in r²SCAN+U that is about 0.3 eV narrower."]}, "run_times": {"this_property": ["HSE06 single point with band energies (26 atoms, 20 k-points, bands at 1 k-point, spin-polarised): 4.0 min on 16 vCPUs (AMD EPYC)."]}}